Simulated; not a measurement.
{"material": "amorphous Si₈₄Al₁₀Mg₆ oxide", "nominal_atomic_percent": {"Al": 3.46, "Mg": 2.08, "O": 65.4, "Si": 29.07}, "how_its_cells_were_made": "The learned potential PET-MAD-S 1.6 cooled 6 melts of about 101 atoms (starting temperature 4000 to 4500 K) at 89 to 99 K/ps, with its pressure corrected to DFT's, to 45% of their starting temperature, and then to 300 K in a few ps. VASP, in r²SCAN+rVV10 without spin, then relaxed each glass's atoms and volume at 0 K. Springs kept the hot anions from pairing. So fast a quench leaves more disorder than a real glass has, and the composition may really crystallise or unmix.", "cell": "Number 4 of 6. One cell's values scatter about the glass's.", "atoms_in_the_cell": {"Al": 4, "Mg": 2, "O": 66, "Si": 29}, "structure": {"method": "A learned potential's quench, last relaxed in r²SCAN+rVV10 by our DFT code.", "cubic_cell_side_angstrom": 11.208, "positions_angstrom": {"Al": [[0.39, 9.29, 9.8], [7.74, 1.02, 8.87], [5.13, 4.99, 3.53], [1.48, 9.05, 4.04]], "Mg": [[7.1, 1.33, 0.64], [1.18, 10.73, 6.26]], "O": [[2.4, 0.51, 7.41], [0.29, 1.4, 6.48], [5.28, 7.89, 1.84], [3.92, 2.22, 9.3], [2.95, 9.47, 0.54], [6.57, 5.69, 4.21], [0.08, 9.37, 5.12], [2.82, 7.04, 1.13], [10.86, 6.49, 6.65], [7.7, 2.02, 7.46], [10.8, 1.36, 0.45], [2.33, 0.81, 0.87], [9.33, 10.2, 3.59], [5.14, 6.57, 10.89], [4.6, 0.97, 4.27], [4.74, 3.4, 3.76], [2.09, 4.86, 4.53], [8.3, 7.85, 8.12], [2.52, 2.54, 5.67], [5.35, 4.09, 10.21], [0.68, 8.26, 8.38], [8.47, 5.5, 6.91], [0.54, 8.11, 0.15], [1.54, 10.54, 9.93], [9.19, 1.66, 5.31], [2.32, 10.53, 4.57], [4.29, 6.13, 4.96], [9.23, 7.72, 4.24], [8.73, 1.35, 10.28], [6.33, 1.7, 2.31], [2.23, 6.52, 6.77], [7.4, 5.06, 0.2], [2.44, 2.47, 3.05], [9.9, 5.28, 4.58], [8.28, 10.62, 8.46], [6.93, 0.13, 5.81], [8.67, 11.15, 1.13], [6.43, 9.31, 7.27], [6.0, 8.23, 4.43], [4.6, 5.4, 1.98], [0.05, 3.46, 9.98], [6.87, 5.85, 9.0], [1.63, 3.19, 7.97], [0.26, 2.89, 4.37], [6.78, 2.46, 4.87], [0.81, 5.65, 8.8], [6.31, 1.18, 9.99], [8.94, 9.47, 6.19], [9.35, 8.67, 1.41], [6.25, 6.79, 6.68], [2.64, 4.37, 10.03], [9.66, 3.8, 0.83], [1.1, 3.27, 1.1], [10.35, 3.76, 6.57], [3.72, 2.93, 0.7], [9.73, 6.39, 0.11], [2.19, 7.54, 4.39], [4.48, 10.12, 5.82], [1.18, 9.02, 2.37], [4.43, 9.87, 3.17], [7.04, 9.64, 2.45], [8.59, 5.74, 2.37], [5.25, 0.42, 7.83], [10.88, 6.79, 2.43], [4.12, 11.06, 10.26], [10.2, 10.19, 10.36]], "Si": [[9.64, 6.37, 3.44], [6.19, 5.44, 10.39], [0.87, 6.8, 7.67], [9.69, 9.18, 4.82], [5.74, 10.63, 6.67], [10.96, 2.97, 0.29], [9.89, 5.27, 6.2], [10.55, 2.44, 5.64], [5.7, 8.91, 2.98], [4.85, 0.9, 9.31], [4.43, 6.72, 1.14], [5.66, 2.1, 3.71], [2.4, 2.34, 1.45], [3.9, 3.43, 10.38], [10.42, 7.53, 1.03], [1.27, 4.16, 9.19], [1.85, 1.92, 7.01], [1.95, 8.4, 1.14], [7.65, 1.6, 5.9], [3.93, 10.76, 4.44], [2.63, 6.25, 5.2], [1.87, 3.23, 4.36], [5.87, 6.78, 5.13], [2.69, 10.87, 10.98], [7.49, 6.51, 7.69], [8.6, 9.89, 2.18], [8.85, 5.21, 0.85], [8.03, 9.35, 7.54], [9.71, 0.32, 11.05]]}}, "density": {"method": "The volume that VASP's r²SCAN+rVV10 gave after the learned potential's quench.", "known_error": "It was 4% from the measured density (root mean square) in 45 oxide glasses and dense films.", "g_per_cm3": 2.39}, "thermal_conductivity": {"method": "Calculated by the harmonic theory of Allen and Feldman, in r²SCAN+rVV10 without spin, by our plane-wave PAW DFT code. That relaxed the cell's atoms again at its volume, to 0.003 eV/Å, and found its force constants by perturbation theory, at 500 eV and Γ. They were interpolated to 4×4×4 wavevectors, with the long-ranged forces of the Born charges. A mode's diffusivity sums its couplings to the others by the heat flux, and we gave that sum's delta function a Gaussian's standard deviation of 1.5 meV, which is four spacings of the lower half of the modes. The modes have Bose–Einstein statistics, and the structure is frozen at every temperature. Anharmonicity, the long free paths of sound waves, any electrons' heat and a film's interfaces are left out.", "known_error": "It usually reads low, and it failed its check on films. For about 55 bulk oxide glasses at room temperature, it gave a median 0.8 of the measured value, and 0.65 to 1.1 for eight in ten. About a quarter of those were measured as diffusivities, which we multiplied by our own heat capacities. For 19 oxide and nitride films the median was 0.8 too, but that range was 0.5 to 1.6, and it predicted the changes between one laboratory's films no better than assuming none. In–Zn and In–Ga–Zn oxides read 0.45 to 0.75, and no oxide of Hf or Zr could be checked. Other temperatures are nearly unchecked, and the cold values can be much lower still, as Si₃N₄'s was at 100 K.", "at_300_k_w_per_m_k": 1.05, "along_x_y_and_z_at_300_k_w_per_m_k": [1.12, 0.943, 1.08], "by_temperature_w_per_m_k": {"100 K": 0.527, "150 K": 0.732, "200 K": 0.872, "250 K": 0.972, "300 K": 1.05, "400 K": 1.15, "500 K": 1.21, "600 K": 1.26}}, "dielectric_response": {"method": "Perturbation theory in r²SCAN+rVV10 by our DFT code, on a shifted 2×2×2 mesh, with the ions' part from the harmonic modes at Γ. One soft mode can dominate that part in a cell.", "known_error": "These weren't themselves checked against measurements. In 356 oxide cells both constants were a median 2% above those of a method in VASP, whose static constant erred by about 25% against measured oxides. That one was 1.6 to 1.8 times too high for five of nine films with much La or Zr, and only 0.4 to 0.6 of the four highest measured constants, those of Nb₂O₅, SrTa₂O₆, LaLuO₃ and a bismuth borate.", "electronic_dielectric_constant": 2.27, "static_dielectric_constant": 4.4, "mean_born_charges_e": {"Al": 2.63, "Mg": 2.05, "O": -1.63, "Si": 3.22}}, "run_times": ["r²SCAN+rVV10 relaxation, perturbation theory with a field and Allen–Feldman sums in our DFT code (101 atoms): 435 s on 16 vCPUs (AMD EPYC)."]}